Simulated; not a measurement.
{"formula": "Fe3Al2Ge", "space_group": "P6_3/mmc", "property": "relaxed structure and formation energy", "method": {"name": "r²SCAN", "program": "dft", "known_error": "On magnetic metals in our tests, it missed measured formation enthalpies by 0.08 eV per atom and volumes by 2% on average. Its competing phases and elements may have used one too. Put on one zero, their energies agreed within 0.13 meV per atom in nine of ten, but about one magnetic run in fifty ended in another state."}, "notes": ["A learned potential took the relaxation's first steps, and DFT finished it. No distortion of lower symmetry was looked for, except any that an order of spins or orbitals brings, so the crystal may be unstable against one.", "The hull is built from a list of measured and predicted phases of these elements, in the same method. Most of those were relaxed by a learned potential and then loosely by DFT, which in a few left the potential's cell as it was.", "In our tests the cohesive energies of 22 transition metals missed by 0.4 eV per atom on average, and a compound carries its elements' errors in proportion.", "The states at the Fermi level are averaged over about 0.1 eV.", "The formation energy is relative to ferromagnetic bcc Fe, fcc Al and diamond Ge.", "Our list of phases has no other structure of this formula, so none was compared.", "r²SCAN puts the magnetic metals Cr, Fe and Co too low in energy beside many of their compounds, so one that has been made can seem unstable, most of all where that element is among its competing phases. In our tests, the formation energies of CoSb, Co₂P, Zr₂Co, HfCo₂, FeGe, FeSi and Cr₃Si lay about 0.1 to 0.2 eV per atom above measured ones, but those of Pt's alloys with Cr or Fe (CrPt₃, FePt, FePt₃ and Fe₃Pt) lay about as far below.", "r²SCAN can give a metal moments that are too large, or that the real one lacks, and can choose the wrong order."], "values": {"formation_energy_eV_per_atom": -0.143, "energy_above_hull_meV_per_atom": 52, "cohesive_energy_eV_per_atom": 4.32, "band_gap_eV": 0.0, "states_at_fermi_level_per_eV_per_atom": 0.33, "unenhanced_sommerfeld_coefficient_mJ_per_K2_per_mol_of_atoms": 0.78, "density_g_per_cm3": 6.22, "volume_Å3_per_atom": 13.08, "magnetic_order": "antiferromagnetic", "kind_of_order_is_decided_in_this_method": true, "net_moment_μB_per_formula_unit": 0.0, "dimensions_of_bonding": 3, "is_polar": false, "nearest_neighbours_Å": {"Fe–Fe": 2.36, "Fe–Ge": 2.39, "Fe–Al": 2.74}, "neighbours": {"Fe": "4 Fe (2 at 2.36 and 2 at 2.54 Å), 2 Ge at 2.39 Å and 6 Al (2 at 2.74 and 4 at 2.82 Å) [icosahedron]", "Al": "9 Fe (3 at 2.74 and 6 at 2.82 Å), 4 Al (1 at 2.79 and 3 at 2.99 Å) and 3 Ge at 2.87 Å", "Ge": "6 Fe at 2.39 Å and 6 Al at 2.87 Å [icosahedron]"}, "shortest_distances_of_other_pairs_Å": {"Ge–Ge": 3.77}, "lowest_mixture_of_other_formulas": [{"formula": "Fe2Al", "space_group": "P-3m1", "share_of_atoms": 0.6, "formation_energy_eV_per_atom": -0.227, "structure_is_from": "Alexandria"}, {"formula": "Fe3Al4", "space_group": "C2/m", "share_of_atoms": 0.233, "formation_energy_eV_per_atom": -0.251, "structure_is_by_analogy": true}, {"formula": "Ge", "share_of_atoms": 0.167}], "energy_above_that_mixture_meV_per_atom": 52}, "structure": {"cell": {"a": 4.905, "c": 7.535}, "sites": [["Fe", "6h", 0.1727, 0.3454, 0.25], ["Al", "4f", "1/3", "2/3", 0.5646], ["Ge", "2a", 0, 0, 0]], "relaxed_in": "r²SCAN", "before_relaxation": {"source": "a calculated one from the Alexandria database", "space_group": "P6_3/mmc", "cell": {"a": 4.893, "c": 7.452}, "sites": [["Fe", "6h", 0.1752, 0.3504, 0.25], ["Al", "4f", "1/3", "2/3", 0.5684], ["Ge", "2a", 0, 0, 0]]}}, "run_times": {"relaxation_and_ground_state": ["The learned potential PET-OMat, first guess at the structure, which DFT may not use (12 atoms): 10 s on 4 vCPUs (Intel Xeon).", "r²SCAN single point, 6 runs (12 atoms): from 10 s (384 k-points, light settings) to 21 s (320 k-points, spin-polarised, light settings) on 4 vCPUs (AMD EPYC), summing to 94 s.", "r²SCAN single point, 15 runs (spin-polarised): from 10 s (24 atoms, 192 k-points, light settings) to 30 s (12 atoms, 384 k-points, light settings) on 16 vCPUs (AMD EPYC), summing to 4.1 min.", "r²SCAN relaxation, 4 runs (spin-polarised, 6 steps): from 13 s (12 atoms, 320 k-points) to 39 s (24 atoms, 144 k-points) on 16 vCPUs (AMD EPYC), summing to 97 s.", "r²SCAN single point (12 atoms, 384 k-points, spin-polarised, light settings): 77 s on 16 vCPUs (AMD EPYC).", "r²SCAN single point with band energies (12 atoms, 700 k-points, bands at 138 k-points, spin-polarised): 16 s on 16 vCPUs (AMD EPYC).", "Together these used 2.0 vCPU-hours."]}}